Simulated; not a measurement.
{"film": "amorphous In–Ga–Zn oxide (In:Ga:Zn = 1:3:6)", "defect": "none", "method": "Plane-wave PAW DFT in VASP 6.6.1, with the potentials In_d, Ga_d_GW, Zn, O and H, at 450 eV, in a periodic amorphous cell of about 72 metal atoms, made self-consistent at the one k-point (¼, ¼, ¼). Each run begins with a rough one in PBEsol, which in a charged cell gives a BRMIX warning, as it starts from neutral atoms. Every run is a single point at a structure that r²SCAN relaxed in our DFT code, in a cell that a learned potential had quenched. r²SCAN and LAK are meta-GGAs, and HSE06 is a screened hybrid. A shift is a core electron's binding energy, as XPS sees it, less its element's mean in the perfect cell. An initial-state shift has no hole, and is that of the depth of r²SCAN's 1s level, for the metals too. A shift with the hole comes from the cost in total energy of taking an electron from one atom's O 1s, In 3d, Ga 2p or Zn 2p shell and out of the cell, while the valence electrons relax, without spin, and the atoms and the other core electrons are held. That cost less the 1s level's depth is set against its mean over eight O, or two atoms of that metal, drawn at random from the perfect cell, and the difference is added to the initial-state shift. So a cell's drawn atoms of one element have the same mean shift in every method, and the methods' agreement on the metals is partly by construction. The crystals were relaxed in r²SCAN in VASP, and then run likewise. In, Ga and Zn count as bonded to O within 2.65, 2.35 and 2.5 Å, and to H within 2.45, 2.2 and 2.25, and H to O within 1.3.", "film's_making": "The film is modelled by 8 cubic, periodic and stoichiometric cells of 154 atoms, with no surface and no hydrogen of their own. A learned potential cooled each from a melt, at 10 K/ps from 1,900 to 700 K, at no pressure. r²SCAN relaxed the cells to zero pressure, though a cube keeps a shear stress of about 1 GPa, and aged them: it put a vacancy (neutral, and +2) or a proton at each O, or a hydride beside each metal atom, relaxed, undid that and relaxed again, and kept any form that was over 0.04 eV lower with no O–O or metal–metal bond. A wider search can still find lower ones. A sputtered or ALD film isn't made so, and its structure may differ.", "known_errors": "An initial-state shift can have the wrong sign beside a defect: in our first 450 or so defects, r²SCAN's hole added 0.4 to 1.0 eV at a hydroxyl, and took 0.3 to 1.0 eV from a metal with trapped electrons, 0.2 ± 0.1 from a hydride's metal and 0.1 ± 0.2 from an O beside a vacancy. Beside a charged defect that was alone, with no free carriers, the shifts would be roughly 0.2 eV higher for each positive charge and lower for each negative one, which can be 100% of them, and that isn't added. The few drawn atoms leave the zero of the shifts with a hole unsure by about 0.04 eV, or 8% of a shift of 0.5 eV. In five defects' cells, a cutoff of 600 eV or four k-points moved r²SCAN's shifts by at most 0.01 eV, or 2% of their mean size. Between gases, such shifts were within about 5% of those of PySCF with all electrons, though each metal had only two or three gases. No larger cell was tried, and no second code has repeated a film.", "lab_check": "Against hydroxyls' measured O 1s shifts in eight crystalline hydroxides and oxyhydroxides, r²SCAN's were 14% (0.16 eV) off on average, mostly too small, which passes our bar of 25%. LAK's and HSE06's were 12% off. In amorphous InGaZnO₄, ZnGa₂O₄ and ZnAl₂O₄, seven separations of O 1s from a metal's line, less the same in that metal's own oxide, were 92% (0.23 eV) off in r²SCAN, which misses that bar, though the sources themselves scatter by 0.1 to 0.3 eV. The shifts of metal–metal bonds in GaSe and InSe had the right sign and were 33% too small, but are too few for a test. No shift at a vacancy or a hydride was checked.", "series": "XPS shifts: perfect cells of amorphous In–Ga–Zn oxide (In:Ga:Zn = 1:3:6)", "cell": {"name": "cell 7", "atoms": "In7 Ga21 Zn42 O84", "side_Å": 12.59, "film's_density_g/cm³": 5.44}, "atoms": [{"line": "In 3d of atom 0", "neighbours": "O at 2.01, 2.03, 2.07 and 2.11 Å; nearest metal Zn at 2.96 Å", "initial-state_shift_in_r²SCAN_eV": 0.32, "shift_with_the_hole_eV": {"r²SCAN": 0.34, "LAK": 0.32, "HSE06": 0.36}}, {"line": "In 3d of atom 4", "neighbours": "O at 2.06, 2.10, 2.14, 2.14 and 2.18 Å; nearest metal Zn at 3.01 Å", "initial-state_shift_in_r²SCAN_eV": 0.03, "shift_with_the_hole_eV": {"r²SCAN": 0.01, "LAK": 0.03, "HSE06": -0.01}}, {"line": "Ga 2p of atom 8", "neighbours": "O at 1.81, 1.84, 1.86 and 1.90 Å; nearest metal Zn at 3.01 Å", "initial-state_shift_in_r²SCAN_eV": 0.06, "shift_with_the_hole_eV": {"r²SCAN": 0.07, "LAK": 0.05, "HSE06": 0.09}}, {"line": "Ga 2p of atom 11", "neighbours": "O at 1.87, 1.87, 1.94, 2.01 and 2.01 Å; nearest metal Zn at 2.87 Å", "initial-state_shift_in_r²SCAN_eV": -0.2, "shift_with_the_hole_eV": {"r²SCAN": -0.22, "LAK": -0.2, "HSE06": -0.24}}, {"line": "Zn 2p of atom 38", "neighbours": "O at 1.90, 1.98, 2.03 and 2.04 Å; nearest metal Zn at 2.69 Å", "initial-state_shift_in_r²SCAN_eV": 0.45, "shift_with_the_hole_eV": {"r²SCAN": 0.44, "LAK": 0.45, "HSE06": 0.45}}, {"line": "Zn 2p of atom 42", "neighbours": "O at 1.93, 1.95, 2.02 and 2.02 Å; nearest metal Zn at 2.77 Å", "initial-state_shift_in_r²SCAN_eV": 0.15, "shift_with_the_hole_eV": {"r²SCAN": 0.15, "LAK": 0.15, "HSE06": 0.15}}, {"line": "O 1s of atom 71", "neighbours_(and_how_many_O_each_metal_has)": "Ga at 1.80 Å (4 O), Zn at 1.94 Å (4 O), Zn at 1.99 Å (4 O)", "initial-state_shift_in_r²SCAN_eV": -0.44, "shift_with_the_hole_eV": {"r²SCAN": -0.39, "LAK": -0.38, "HSE06": -0.4}}, {"line": "O 1s of atom 97", "neighbours_(and_how_many_O_each_metal_has)": "Zn at 1.95 Å (4 O), In at 2.11 Å (6 O), In at 2.13 Å (5 O)", "initial-state_shift_in_r²SCAN_eV": -0.92, "shift_with_the_hole_eV": {"r²SCAN": -1.23, "LAK": -1.22, "HSE06": -1.24}}, {"line": "O 1s of atom 106", "neighbours_(and_how_many_O_each_metal_has)": "Ga at 1.83 Å (4 O), Zn at 2.03 Å (4 O), In at 2.10 Å (6 O)", "initial-state_shift_in_r²SCAN_eV": -0.32, "shift_with_the_hole_eV": {"r²SCAN": -0.35, "LAK": -0.32, "HSE06": -0.34}}, {"line": "O 1s of atom 112", "neighbours_(and_how_many_O_each_metal_has)": "Zn at 1.92 Å (4 O), Ga at 1.94 Å (5 O), Zn at 1.96 Å (4 O), Zn at 2.09 Å (4 O)", "initial-state_shift_in_r²SCAN_eV": -0.5, "shift_with_the_hole_eV": {"r²SCAN": -0.54, "LAK": -0.58, "HSE06": -0.56}}, {"line": "O 1s of atom 127", "neighbours_(and_how_many_O_each_metal_has)": "Ga at 1.83 Å (4 O), Ga at 1.84 Å (4 O), Zn at 1.99 Å (4 O)", "initial-state_shift_in_r²SCAN_eV": -0.09, "shift_with_the_hole_eV": {"r²SCAN": 0.13, "LAK": 0.14, "HSE06": 0.16}}, {"line": "O 1s of atom 134", "neighbours_(and_how_many_O_each_metal_has)": "Ga at 1.82 Å (4 O), Zn at 1.98 Å (4 O), In at 2.06 Å (4 O)", "initial-state_shift_in_r²SCAN_eV": 0.15, "shift_with_the_hole_eV": {"r²SCAN": 0.21, "LAK": 0.25, "HSE06": 0.24}}, {"line": "O 1s of atom 146", "neighbours_(and_how_many_O_each_metal_has)": "Ga at 1.83 Å (4 O), Zn at 1.93 Å (4 O), Zn at 1.93 Å (4 O)", "initial-state_shift_in_r²SCAN_eV": -0.1, "shift_with_the_hole_eV": {"r²SCAN": -0.07, "LAK": -0.09, "HSE06": -0.07}}, {"line": "O 1s of atom 149", "neighbours_(and_how_many_O_each_metal_has)": "Zn at 1.89 Å (4 O), Zn at 1.89 Å (4 O), In at 2.02 Å (5 O)", "initial-state_shift_in_r²SCAN_eV": -0.66, "shift_with_the_hole_eV": {"r²SCAN": -0.64, "LAK": -0.66, "HSE06": -0.66}}], "initial-state_shifts_of_all_its_atoms_in_r²SCAN_eV": {"In": {"atoms": 7, "standard_deviation": 0.25, "least": -0.39, "most": 0.32, "mean_by_neighbours,_where_three_or_more_have_them": {"the 4 with 5 O": -0.05}}, "Ga": {"atoms": 21, "standard_deviation": 0.19, "least": -0.36, "most": 0.33, "mean_by_neighbours,_where_three_or_more_have_them": {"the 20 with 4 O": 0.01}}, "Zn": {"atoms": 42, "standard_deviation": 0.26, "least": -0.42, "most": 0.67, "mean_by_neighbours,_where_three_or_more_have_them": {"the 38 with 4 O": 0.0, "the 3 with 5 O": -0.16}}, "O": {"atoms": 84, "standard_deviation": 0.34, "least": -0.92, "most": 0.74, "mean_by_neighbours,_where_three_or_more_have_them": {"the 14 with Ga2Zn": 0.16, "the 3 with Ga3": 0.43, "the 12 with GaZn2": -0.16, "the 15 with GaZn3": 0.21, "the 12 with InGaZn": -0.18, "the 5 with InGaZn2": 0.2, "the 3 with InZn2": -0.59, "the 5 with InZn3": -0.07, "the 7 with Zn4": 0.12}}}, "mean_binding_energy_of_O_1s_less_a_metal_line's,_less_the_same_in_its_crystalline_oxide_eV": {"In 3d, against In₂O₃": {"r²SCAN": 0.38, "LAK": 0.39, "HSE06": 0.3}, "Ga 2p, against β-Ga₂O₃": {"r²SCAN": -0.13, "LAK": -0.12, "HSE06": -0.15}, "Zn 2p, against ZnO": {"r²SCAN": -0.24, "LAK": -0.22, "HSE06": -0.24}}, "mean_seconds_for_one_hole_on_16_vCPUs,_with_the_last_two_starting_from_r²SCAN's_orbitals": {"the start in PBEsol": 227, "r²SCAN": 289, "LAK": 369, "HSE06": 2236}, "run_times": ["r²SCAN ground state, with core levels and field gradients, in VASP (154 atoms): 504 s on 16 vCPUs (AMD EPYC).", "single points with a core hole in r²SCAN, then LAK, then HSE06, in VASP, 14 runs (154 atoms): 2,310 to 5,073 s each on 16 vCPUs (AMD EPYC, Intel Xeon).", "LAK ground state, with core levels and field gradients, in VASP (154 atoms): 756 s on 16 vCPUs (AMD EPYC).", "HSE06 ground state, with core levels and field gradients, in VASP (154 atoms): 3,513 s on 16 vCPUs (AMD EPYC)."]}